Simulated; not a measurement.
{"formula": "AgMg2InTe4", "space_group": "I-42m", "property": "point defect", "of": {"defect": "F on Te's site"}, "method": {"name": "r²SCAN+rVV10 supercell at one k-point, searched from several starting structures in PBEsol, corrected for its size, and set against HSE06's band edges", "program": "VASP 6.6.1, with our DFT code for the band edges and the permittivity, and pydefect 0.10.1 for the correction", "known_error": "Twenty donors' levels were 0.15 eV from measured ones on average, but the seven deeper than 0.1 eV were 0.4 off and the worst 1.4; formation energies were 0.5 eV off for Schottky and Frenkel pairs, nearly all in halides, and a like calculation of neutral oxygen vacancies was 0.8 eV off."}, "notes": ["Charges from +1 to −1 were calculated, in a supercell of 48 atoms whose images lie 12.1 Å apart. There, at one mean-value k-point, away from Γ, VASP relaxed eleven defect structures with PBEsol, and then, with r²SCAN+rVV10, the best at each charge that the defect held. A relaxation stops, often at its first step in the second functional, once it is predicted to gain under 4 meV more in the first or 8 meV in the second, and that gain is counted. One that runs out of steps may have up to 50 meV left. The size correction (after Kumagai and Oba) uses a static permittivity of 8.8 to 9.1 by axis.", "F₂ is taken as no richer than at 1000 K and 1 bar, and all else is at 0 K.", "The remaining notes are on the crystal's structure and ground state.", "r²SCAN+rVV10 puts Cu's and Ag's filled d levels too high, so such a compound's gap is typically 0.6 to 1.1 eV too narrow, and can close.", "With spin–orbit coupling a gap in r²SCAN+rVV10 is usually too narrow, so it needn't be nearer the real one than the gap without."], "caution": "Some of these results are doubtful; see the notes after them.", "values": {"host_band_gap_eV": 2.06, "stable_charges": [1, 0, -1], "transition_levels": [{"charges": "+1/0", "above_valence_band_eV": 1.09, "below_conduction_band_eV": 0.96}, {"charges": "0/-1", "above_valence_band_eV": 1.16, "below_conduction_band_eV": 0.89}], "formation_energy_with_fermi_level_at_valence_band_top_eV": {"+1": 1.0, "0": 2.1, "-1": 3.26}, "formation_energy_with_fermi_level_in_mid_gap_eV": 2.03, "growth_for_these_energies": {"favours_the_defect": "most", "chemical_potentials_from_elements_at_0_K_eV": {"F": -4.99, "Te": -0.41}, "in_equilibrium_with": ["the phases into which the crystal would decompose, in its place", "elemental Ag", "solid MgTe from the Materials Project", "solid AgInTe₂ from the Materials Project", "solid MgF₂ from the Materials Project", "solid MgIn₂Te₄ from the Materials Project"]}, "unpaired_electrons": {"+1": 0, "0": 1, "-1": 0}, "capture_of_a_carrier": {"charge_before": 0, "captures": "hole", "zero_phonon_line_eV": 1.1, "relaxation_energy_eV": 0.64, "mean_phonon_energy_meV": 12, "huang_rhys_factor": 51.4, "classical_barrier_to_nonradiative_capture_eV": 0.08, "emission_peak_if_radiative_eV": 0.45, "emission_width_at_300_K_eV": 0.43}}, "structure": {"cell": {"a": 6.484, "c": 12.718}, "sites": [["Ag", "2a", 0, 0, 0], ["Mg", "4d", 0, 0.5, 0.25], ["In", "2b", 0, 0, 0.5], ["Te", "8i", 0.2496, 0.2496, 0.1259]], "relaxed_in": "r²SCAN+rVV10", "starting_structure": "a calculated one from the Alexandria database"}, "ground_state": {"method": "r²SCAN+rVV10", "program": "our DFT code", "energy_above_hull_meV_per_atom": 9, "magnetic_order": "none"}, "notes_on_the_results": {"notes": ["Aligned by the mean electrostatic potential, HSE06's valence-band top lies 0.29 eV below r²SCAN+rVV10's, and its conduction-band bottom 0.13 eV above r²SCAN+rVV10's, whose gap is 1.64 eV with the supercell's settings. These values leave out spin–orbit coupling, which narrows the ground state's gap by 0.22 eV. Unless it is said below, a deep level stays put while those edges move, so its depth changes by that edge's shift.", "At a charge of +1, it has 2 Mg at 1.92 Å, where Te had 2 Mg at 2.78 Å, 1 Ag at 2.79 Å and 1 In at 2.80 Å (of which 1 Ag is now 4.42 Å away and 1 In is now 4.17 Å away), and lies 1.1 Å off the site, and one Ag atom has moved 0.8 Å away from the defect's site. At a charge of 0, with one unpaired electron and 43% of the atoms' spin on one In, it has 2 Mg at 1.91 Å, where Te had 2 Mg at 2.78 Å, 1 Ag at 2.79 Å and 1 In at 2.80 Å (of which 1 Ag is now 4.42 Å away and 1 In is now 3.46 Å away), and lies 1.2 Å off the site, and one Ag atom has moved 0.7 Å away from the defect's site. At a charge of −1, it has 2 Mg at 1.90 Å, where Te had 2 Mg at 2.78 Å, 1 Ag at 2.79 Å and 1 In at 2.80 Å (of which 1 Ag is now 4.35 Å away and 1 In is now 3.25 Å away), and lies 1.5 Å off the site, and one In atom has moved 0.8 Å towards the defect's site.", "These energies put the crystal 9 meV per atom above its competing phases of other formulas, which is within the functional's error, so it is taken as level with them, which narrows the chemical potentials' range or fixes them.", "At a charge of 0 the defect can capture a hole from the valence-band top, which frees 1.10 eV. The atoms then move, by 10.2 amu^½ Å in mass-weighted distance, and give 0.64 eV to phonons, so the emission peaks at 0.45 eV. Of that relaxation, 0.04 eV is the correction for the cell's size, mostly for the ions' polarisation beyond it. The motion and its forces are only those within the cell. By the forces that set off that motion, the phonons' mean energy is 12 meV, and so the Huang–Rhys factor is 51. That makes the band 0.21 eV wide at half its height in the cold, and 0.43 eV at 300 K. The two states' parabolas cross 0.08 eV up, which is the classical barrier to capture without light. Any error in HSE06's gap passes into these energies. Stiff modes rule the phonons' mean energy, so the Huang–Rhys factor is a lower bound. In our tests in GaN, this method's emission peaks were 0.15 to 0.9 eV too low.", "The charge 0 is stable by only 0.03 eV, which is within this method's error, so it may not be stable at all. Only the nearest neighbours are listed, so longer bonds may be left out."]}, "run_times": {"this_property": ["Our DFT code, r²SCAN single point, 2 runs (8 atoms): 8 s (32 k-points) and 9 s (147 k-points) on 4 vCPUs.", "Our DFT code, r²SCAN single point with band energies, 3 runs (8 atoms): from 5 s (32 k-points, bands at 3 k-points) to 9 s (32 k-points, bands at 39 k-points) on 4 vCPUs, summing to 22 s.", "Our DFT code, HSE06 single point with band energies (8 atoms, 32 k-points, bands at 1 k-point): 38 s on 16 vCPUs (AMD EPYC).", "Our DFT code, r²SCAN DFPT Γ-point phonons, permittivity and Born charges with their ground state (8 atoms, 75 k-points, 7×7×7 k-mesh for the density and further k-points of its own for the field's response): 67 s on 16 vCPUs (AMD EPYC).", "pydefect, finite-size charge corrections, 12 runs: 2 to 3 s each on 4 vCPUs, summing to 26 s.", "Its runs, timed or not, include those on the perfect crystal, and any on an element, but not those behind its hull of competing phases."]}}